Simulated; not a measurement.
{"formula": "Zr2NiAl", "space_group": "P-1", "property": "Bader charges", "method": {"name": "r²SCAN, with Bader's analysis of the density", "program": "our DFT code", "known_error": "In our tests on over 100 crystals, our DFT code's and VASP's mean charges of an element differed by 0.01 e in the median, and by about 0.3 e at most, in perchlorates, where our DFT code's match a calculation with all the electrons."}, "notes": ["Sites are numbered by element in the order of the structure's list, and are given only where an element's atoms differ by 0.05 e or more.", "A Bader charge is not an oxidation state: in a salt it's usually smaller, and in an alloy it also counts how the atoms share the space.", "Our own script averages the atoms' charges, and gives any maximum of the density on a bond between two like atoms of a non-metal or metalloid to those atoms.", "Electrons between the atoms, as in an electride, count as an atom's unless the density has a maximum there."], "values": {"mean_charges_e": {"Zr": 1.1, "Ni": -2.03, "Al": -0.16}, "charges_of_unlike_sites_e": {"Zr1": 1.18, "Zr2": 1.02}, "mean_basin_volumes_Å3": {"Zr": 16.8, "Ni": 20.6, "Al": 17.3}}, "structure": {"cell": {"a": 5.036, "b": 5.514, "c": 5.564, "alpha": 106.09, "beta": 91.28, "gamma": 104.34}, "sites": [["Zr", "2i", 0.1509, 0.1232, 0.2696], ["Zr", "2i", 0.251, 0.5229, 0.8566], ["Ni", "2i", 0.3792, 0.0502, 0.8235], ["Al", "2i", 0.308, 0.7086, 0.412]], "relaxed_in": "r²SCAN", "starting_structure": "a calculated one from the Alexandria database"}, "ground_state": {"method": "r²SCAN", "program": "our DFT code", "energy_above_hull_meV_per_atom": 56, "magnetic_order": "none"}, "run_times": {"this_property": ["Our DFT code, r²SCAN single point with Bader charges (8 atoms, 630 k-points): 17 s on 16 vCPUs (AMD EPYC)."]}}